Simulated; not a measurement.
{"formula": "Na2CdGe2S6", "space_group": "Cc", "property": "the band gap as a Kohn–Sham gap plus an explicit derivative discontinuity", "method": {"name": "the GLLB-SC potential, starting from the crystal as relaxed in r²SCAN", "program": "GPAW 26.7.0", "run_in": "GLLB-SC", "in_general": "Kuisma and colleagues' potential (2010) models exact exchange, and jumps when an electron is added. It runs self-consistently on the ground state's structure, in any antiferromagnetic order, without spin–orbit coupling. Against measured gaps (Tran and Blaha's list, 2017), at measured cells, ours err by 0.35 eV without bias for 29 common s–p semiconductors. They average 0.8 eV too high for 19 wide-gap insulators, and 0.9 too low for four copper(I) compounds. GPAW gives the levels and the discontinuity, and our own scripts find the band edges. Any check in JDFTx uses pseudopotentials from an atomic solver of our own, since it can't read GPAW's files."}, "structure": {"cell": {"a": 7.338, "b": 12.692, "c": 11.657, "beta": 98.74}, "sites": [["Na", "4a", 0, 0.0091, 0], ["Na", "4a", 0.109, 0.3001, 0.6366], ["Cd", "4a", 0.1693, 0.2503, 0.2895], ["Ge", "4a", 0.0419, 0.6385, 0.512], ["Ge", "4a", 0.3565, 0.0234, 0.7637], ["S", "4a", 0.0962, 0.0553, 0.2746], ["S", "4a", 0.1125, 0.4327, 0.8468], ["S", "4a", 0.304, 0.3417, 0.1265], ["S", "4a", 0.3497, 0.1864, 0.8159], ["S", "4a", 0.3707, 0.2804, 0.485], ["S", "4a", 0.3908, -0.0012, 0.575]], "relaxed_in": "r²SCAN", "starting_structure": "a measured one from the Crystallography Open Database"}, "values": {"band_gap_in_GLLB-SC_in_eV": 4.15, "excess_of_the_least_direct_gap_over_the_band_gap_in_GLLB-SC_in_eV": 0}, "notes_on_the_results": {"notes": ["Band gap in GLLB-SC, by GPAW, on the structure that r²SCAN gave: 4.15 eV, direct, at Γ.", "The Kohn–Sham levels lie 2.95 eV apart, and the derivative discontinuity raises the empty ones by 1.21 eV.", "Band gap in r²SCAN itself, by our DFT code in the ground state: 2.80 eV, direct, at Γ."]}, "run_times": {"this_calculation": ["GPAW, GLLB-SC ground state and band-edge search (22 atoms, 18 k-points): 12 min on 16 vCPUs (AMD EPYC)."]}}